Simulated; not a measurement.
{"formula": "MgMnAu2", "space_group": "P4/mmm", "property": "Bader charges", "method": {"name": "r²SCAN, with Bader's analysis of the density", "program": "our DFT code", "known_error": "In our tests on over 100 crystals, our DFT code's and VASP's mean charges of an element differed by 0.01 e in the median, and by about 0.3 e at most, in perchlorates, where our DFT code's match a calculation with all the electrons."}, "notes": ["A Bader charge is not an oxidation state: in a salt it's usually smaller, and in an alloy it also counts how the atoms share the space.", "Our own script averages the atoms' charges, and gives any maximum of the density on a bond between two like atoms of a non-metal or metalloid to those atoms.", "Electrons between the atoms, as in an electride, count as an atom's unless the density has a maximum there.", "The values leave out spin–orbit coupling.", "The remaining notes are on the crystal's structure and ground state.", "r²SCAN can give a metal moments that are too large, or that the real one lacks, and can choose the wrong order."], "structure": {"cell": {"a": 4.502, "c": 3.328}, "sites": [["Mg", "1a", 0, 0, 0], ["Mn", "1c", 0.5, 0.5, 0], ["Au", "2e", 0, 0.5, 0.5]], "relaxed_in": "r²SCAN", "starting_structure": "a calculated one from the Alexandria database"}, "values": {"mean_charges_e": {"Mg": 1.63, "Mn": 0.93, "Au": -1.28}, "mean_basin_volumes_Å3": {"Mg": 5.5, "Mn": 11.8, "Au": 25.1}}, "ground_state": {"method": "r²SCAN", "program": "our DFT code", "energy_above_hull_meV_per_atom": 0, "magnetic_order": "antiferromagnetic"}, "run_times": {"this_property": ["Our DFT code, r²SCAN single point with Bader charges (8 atoms, 648 k-points, spin-polarised): 87 s on 4 vCPUs (Intel Xeon)."]}}